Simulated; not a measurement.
{"formula": "AgBiNpS4", "space_group": "Imma", "property": "magnetic ground state among collinear orders", "method": {"name": "r²SCAN+rVV10", "program": "dft", "known_error": "On compounds of Ce, Yb and the actinides in our tests, it told rightly whether a magnet has a net moment or is an antiferromagnet in 29 of 41, and gave moments to 30 of 43 that have no magnetic order."}, "notes": ["The moments are spins alone, and a site's is that within a sphere whose radius is about 0.4 of its atom's shortest bond.", "A label such as S1 counts that element's sites, in the structure's order.", "The values with spin–orbit coupling rest on a further run, with no atom moved and the spins started along c. All the others leave it out. A small change in an actinide's spin doesn't show that the coupling matters little.", "A partly filled 5f shell has several states in r²SCAN, and a calculation can end in one that is up to 0.1 eV per atom above the lowest, with another gap and another ranking of the magnetic orders.", "The moments on neptunium are the spins alone, without the orbital moment, which opposes the spin and is usually as large or larger. The real moments on neptunium, and their order, may be quite different, or they may vanish.", "The fillings of the 5f orbitals in these states weren't compared, so some of the difference between them may not be a coupling of the spins.", "r²SCAN puts the filled 5f levels of neptunium too high and the empty ones too low, so the real gap may be much wider than r²SCAN's."], "caution": "Some of these results are doubtful; see the notes after them.", "values": {"magnetic_order": "antiferromagnetic", "kind_of_order_is_decided_in_this_method": true, "net_moment_μB_per_formula_unit": 0.0, "site_moments_μB": {"Np": [2.94, -2.94], "S1": [0.04, -0.04], "S2": [0.05, -0.05]}, "with_spin_orbit": {"sizes_of_spin_moments_μB": {"Np": 2.79}}, "without_it_on_the_same_k_points": {"sizes_of_spin_moments_μB": {"Np": 2.94}}, "list_of_orders": [{"order": "spins opposed in half of the Np–Np pairs at 4.03 Å and half at 6.90 Å", "energy_meV_per_magnetic_atom": -137}, {"order": "the ground state's order (spins opposed in none of the Np–Np pairs at 4.03 Å and half at 6.90 Å)", "energy_meV_per_magnetic_atom": -130}, {"order": "spins opposed in all of the Np–Np pairs at 4.03 Å and half at 6.90 Å", "energy_meV_per_magnetic_atom": -124}, {"order": "parallel spins", "energy_meV_per_magnetic_atom": 0}]}, "structure": {"cell": {"a": 7.892, "b": 8.054, "c": 11.335}, "sites": [["Ag", "4e", 0, 0.25, 0.626], ["Bi", "4c", 0.25, 0.25, 0.25], ["Np", "4a", 0, 0, 0], ["S", "8h", 0, 0.0024, 0.2358], ["S", "8i", 0.2318, 0.25, 0.0025]], "relaxed_in": "r²SCAN+rVV10", "starting_structure": "a calculated one from the Alexandria database"}, "ground_state": {"method": "r²SCAN+rVV10", "program": "dft", "energy_above_hull_meV_per_atom": 20}, "notes_on_the_results": {"notes": ["By their coarse meshes of k-points, the list's energies can be several meV off.", "Spins are parallel out to 4.03 Å, and opposed in half of the Np–Np pairs at 6.91 Å and in all at 7.89 Å. The spins form alternating (101) layers, 6.5 Å apart.", "This is the lowest state found from eight collinear starts. The list's distances and energies, per Np, are from rougher runs with fewer k-points, on the structure relaxed from parallel spins. With the two compared states relaxed and with the full k-points, this state lies 140 meV per Np below parallel spins. The order that is lowest in the list ends 2.5 meV per Np above this one. The list leaves out further states, from +11.2 up.", "The ground state's band edges weren't searched for again with spin–orbit coupling, so its gap with that may be too wide."]}}